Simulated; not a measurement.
{"formula": "Zr3Fe7Co2", "space_group": "R-3m", "property": "magnetic ground state among collinear orders", "method": {"name": "r²SCAN", "program": "dft", "known_error": "On metals of V to Ni other than oxides and halides in our tests, it told rightly whether a magnet has a net moment or is an antiferromagnet in 82 of 96, made strong magnets' net moments 14% too large on average, and gave moments to 13 of 22 that have no magnetic order. Its competing phases and elements may have used any of our builds. Put on one zero, their energies agreed within 0.13 meV per atom in nine of ten, but about one magnetic run in fifty ended in another state."}, "notes": ["The moments are spins alone, and a site's is that within a sphere whose radius is about 0.4 of its atom's shortest bond.", "A label such as Zr1 counts that element's sites, in the structure's order.", "Moments that are too large can reverse the polarisation's sign, as they do in iron.", "r²SCAN puts the magnetic metals Cr, Fe and Co too low in energy beside many of their compounds, so one that has been made can seem unstable, most of all where that element is among its competing phases.", "In our tests r²SCAN made most magnetic metals' net moments too large, a few by over half. A weak moment can be several times too large, and even a large one may not be real."], "caution": "Some of these results are doubtful; see the notes after them.", "values": {"magnetic_order": "ferrimagnetic", "kind_of_order_is_decided_in_this_method": true, "net_moment_μB_per_formula_unit": 17.04, "magnetisation_T": 1.17, "site_moments_μB": {"Zr1": -0.56, "Zr2": -0.66, "Fe1": 2.46, "Fe2": 2.59, "Co": 1.76}, "spin_polarisation_at_fermi_level_percent": -33, "list_of_orders": [{"order": "parallel spins on Fe1, Fe2 and Co with Zr1 and Zr2 opposed", "energy_meV_per_magnetic_atom": 0}, {"order": "spins opposed in none of the Co–Fe2 pairs at 2.44 Å, all at 2.46 Å and none of the Fe1–Fe2 pairs at 2.48 Å (1.2 μB on Co)", "energy_meV_per_magnetic_atom": 65}, {"order": "spins opposed in half of the Co–Fe2 pairs at 2.44 Å, half at 2.46 Å and half of the Fe1–Fe2 pairs at 2.48 Å (1.4 μB on Co)", "energy_meV_per_magnetic_atom": 142}]}, "structure": {"cell": {"a": 4.941, "c": 24.063}, "sites": [["Zr", "3a", 0, 0, 0], ["Zr", "6c", 0, 0, 0.1419], ["Fe", "3b", 0, 0, 0.5], ["Fe", "18h", 0.1658, 0.8342, 0.2506], ["Co", "6c", 0, 0, 0.3329]], "relaxed_in": "r²SCAN", "starting_structure": "a calculated one from the Alexandria database"}, "ground_state": {"method": "r²SCAN", "program": "dft", "energy_above_hull_meV_per_atom": 63}, "notes_on_the_results": {"notes": ["By their coarse meshes of k-points, the list's energies can be several meV off.", "The polarisation is averaged over about 0.1 eV, and is negative since it favours the minority spin.", "This is the lowest state found from 15 collinear starts. The list's distances and energies, per Fe or Co atom, are from rougher runs with fewer k-points, on the structure relaxed from parallel spins. With the two compared states relaxed and with the full k-points, the best other state whose large spins aren't parallel lies 58 meV per Fe or Co atom higher. The list leaves out further states, from +145 up."]}}